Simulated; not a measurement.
{"formula": "RbLiHg2Cl6", "space_group": "R-3", "property": "relaxed structure and formation energy", "method": {"name": "r²SCAN+rVV10", "program": "dft"}, "notes": ["A learned potential took the relaxation's first steps, and DFT finished it. No distortion of lower symmetry was looked for, except any that an order of spins or orbitals brings, so the crystal may be unstable against one.", "The values with spin–orbit coupling rest on a further run, with no atom moved. All the others leave it out.", "The hull is built from a list of measured and predicted phases of these elements, in the same method. Most of those were relaxed by a learned potential and then loosely by DFT, which in a few left the potential's cell as it was.", "The formation energy is relative to bcc Rb, bcc Li, solid Hg and Cl₂ molecules.", "Our list of phases has no other structure of this formula, so none was compared.", "The gap of a halide in r²SCAN+rVV10 is typically 25 to 35% too narrow, by our tests."], "values": {"formation_energy_eV_per_atom": -1.371, "energy_above_hull_meV_per_atom": 47, "cohesive_energy_eV_per_atom": 2.55, "band_gap_eV": 3.05, "gap_is_direct": false, "least_direct_gap_eV": 3.06, "density_g_per_cm3": 3.99, "volume_Å3_per_atom": 29.39, "magnetic_order": "none", "formation_energy_with_spin_orbit_eV_per_atom": -1.364, "band_gap_with_spin_orbit_eV": 3.0, "least_direct_gap_with_spin_orbit_eV": 3.01, "dimensions_of_bonding": 3, "is_polar": false, "nearest_neighbours_Å": {"Li–Cl": 2.58, "Hg–Cl": 2.64, "Rb–Cl": 3.28}, "neighbours": {"Rb": "6 Cl at 3.28 Å", "Li": "6 Cl at 2.58 Å [LiCl₆ octahedron]", "Hg": "6 Cl (3 at 2.64 and 3 at 2.73 Å) [HgCl₆ octahedron, angles 85 to 97°]", "Cl": "1 Li at 2.58 Å, 2 Hg at 2.64 and 2.73 Å and 1 Rb at 3.28 Å"}, "shortest_distances_of_other_pairs_Å": {"Li–Hg": 3.81, "Hg–Hg": 3.82}, "lowest_mixture_of_other_formulas": [{"formula": "RbHg5Cl11", "space_group": "C2/m", "share_of_atoms": 0.425, "formation_energy_eV_per_atom": -1.037, "structure_is_from": "the Materials Project"}, {"formula": "RbHgCl3", "space_group": "Pnma", "share_of_atoms": 0.375, "formation_energy_eV_per_atom": -1.474, "structure_is_by_analogy": true}, {"formula": "LiCl", "space_group": "Fm-3m", "share_of_atoms": 0.2, "formation_energy_eV_per_atom": -2.126, "structure_is_from": "the Materials Project"}], "energy_above_that_mixture_meV_per_atom": 47}, "structure": {"cell": {"a": 6.6, "c": 23.373}, "sites": [["Rb", "3a", 0, 0, 0], ["Li", "3b", 0, 0, 0.5], ["Hg", "6c", 0, 0, 0.1728], ["Cl", "18f", 0.0078, 0.3251, 0.5629]], "relaxed_in": "r²SCAN+rVV10", "before_relaxation": {"source": "a calculated one from the Alexandria database", "space_group": "P-1", "cell": {"a": 6.533, "b": 7.117, "c": 8.489, "alpha": 94.97, "beta": 107.26, "gamma": 116.82}, "sites": [["Rb", "1a", 0, 0, 0], ["Li", "1g", 0, 0.5, 0.5], ["Hg", "2i", 0.3743, 0.2079, 0.5297], ["Cl", "2i", 0.1381, 0.2477, 0.6915], ["Cl", "2i", 0.1713, 0.4249, 0.3004], ["Cl", "2i", 0.4648, 0.8783, 0.6803]]}}, "notes_on_the_results": {"notes": ["The crystal's relaxation began in space group P-1 with 10 atoms in the primitive cell, and ended within 0.03 Å of the higher symmetry of space group R-3.", "Through its 6 Cl, Li shares edges with 6 Hg. Through its 6 Cl, Hg shares edges with 3 Li and 3 Hg. That count leaves out Rb.", "No moments survive from a start with parallel spins.", "The band gap is indirect, from the zone-boundary point k = (0, 0, 1.5) to Γ. The least direct gap lies at Γ. Here k is in the reciprocal axes of the conventional cell."], "on_the_method": {"known_error": "On compounds with a large volume per atom in our tests, it missed measured formation enthalpies by 0.06 eV per atom and volumes by 1.7% on average. Its competing phases and elements may have used any of our builds. Put on one zero, their energies agreed within 0.13 meV per atom in nine of ten, but about one magnetic run in fifty ended in another state."}}, "run_times": {"relaxation_and_ground_state": ["The learned potential PET-MAD, first guess at the structure, which DFT may not use (10 atoms): 12 s on 4 vCPUs (AMD EPYC).", "r²SCAN+rVV10 single point (10 atoms, 32 k-points, spin-polarised): 11 s on 16 vCPUs (Intel Xeon).", "r²SCAN+rVV10 single point (10 atoms, 3×3×3 k-mesh): 8 s on 4 vCPUs (Intel Xeon).", "r²SCAN+rVV10 relaxation, 3 runs (10 atoms): from 8 s (144 k-points, 2 steps) to 16 s (32 k-points, 9 steps) on 16 vCPUs (Intel Xeon), summing to 36 s.", "r²SCAN+rVV10 single point with band energies, 2 runs (10 atoms, 48 k-points): 10 s (bands at 29 k-points) and 18 s (bands at 179 k-points) on 16 vCPUs (Intel Xeon).", "r²SCAN+rVV10+SOC single point with band energies (10 atoms, 3×3×3 k-mesh, bands at 14 k-points): 6 s on 16 vCPUs (AMD EPYC).", "Together these used 23 vCPU-minutes."]}}